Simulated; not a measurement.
{"formula": "Rb2TeBr6", "space_group": "Fm-3m", "property": "an insulator's quasiparticle gap, with spin–orbit coupling", "method": {"name": "G₀W₀ with spin–orbit coupling, starting from the crystal as relaxed in r²SCAN+rVV10", "program": "dft", "run_in": "G₀W₀ with spin–orbit coupling", "as_run": ["G₀W₀ from r²SCAN, by the DFT code, on the structure that r²SCAN+rVV10 relaxed in the DFT code, with the screening's full dependence on frequency and without phonons. Each band edge is then moved as spin–orbit coupling moves it in r²SCAN."], "by_quantity": ["band gap, least direct gap: G₀W₀ from r²SCAN, plus r²SCAN's shift by spin–orbit coupling"], "in_general": "One step of many-body perturbation theory corrects the band edges, usually r²SCAN's. With elements beyond Ni, each then moves as spin–orbit coupling moves it in r²SCAN. Excitons and phonons are left out. On 23 heavy-atom crystals it missed measured gaps by 0.2 eV on average and 0.9 at worst, mostly too wide. Beyond those, CsF's was 0.8 too narrow. Copper's filled d levels make gaps about 1 eV too narrow, probably partly because our basis is incomplete. The DFT code calculates the quasiparticle levels, and r²SCAN's with and without the coupling. Our own scripts extrapolate the first in plane waves and k-points, interpolate them onto the crystal's denser bands, and add the coupling's effect.", "caveats": ["No parameter was fitted to measurement, but r²SCAN is G₀W₀'s usual start here because it came nearest to measured gaps in tests, which may have included this crystal."]}, "notes": ["G₀W₀ from r²SCAN, by the DFT code, on the structure that r²SCAN+rVV10 relaxed in the DFT code, with the screening's full dependence on frequency and without phonons. Each band edge is then moved as spin–orbit coupling moves it in r²SCAN."], "caution": "Some of these results are doubtful; see the notes after them.", "values": {"band_gap_by_G₀W₀_plus_r²SCAN's_shift_by_spin–orbit_coupling_in_eV": 3.2, "least_direct_gap_by_G₀W₀_plus_r²SCAN's_shift_by_spin–orbit_coupling_in_eV": 3.54, "excess_of_the_least_direct_gap_over_the_band_gap_by_G₀W₀_plus_r²SCAN's_shift_by_spin–orbit_coupling_in_eV": 0.34}, "structure": {"cell": {"a": 10.701}, "sites": [["Rb", "8c", 0.25, 0.25, 0.25], ["Te", "4a", 0, 0, 0], ["Br", "24e", 0.2528, 0, 0]], "relaxed_in": "r²SCAN+rVV10", "starting_structure": "a calculated one from the Materials Project"}, "notes_on_the_results": {"notes": ["Band gap in G₀W₀, with spin–orbit coupling: 3.20 eV, indirect, from W to L. The least direct gap is 3.54 eV, at L. Without the coupling the band gap is 3.29 eV. The steps and the error that follow are of that gap.", "In r²SCAN without rVV10, G₀W₀'s two edge states lie 2.03 eV apart. With bare exact exchange in place of r²SCAN's exchange and correlation they would lie 7.1 eV apart, so screening takes back 3.8 eV. The quasiparticles' weights Z are 0.78 at the top and 0.79 at the bottom.", "Convergence: 16 k-points, with the screening and the empty bands cut off at 100 eV, give an unconverged 3.18 eV. Extrapolating the mesh, from 8 and 16 points, changes that by +0.04 eV. Extrapolating the basis, by runs with harder PAW files and cutoffs of up to 260 eV on a coarser mesh, and by a remainder that is fitted to higher cutoffs in small cells, changes it by +0.07 eV. An edge lies between the mesh's points, where the correction is interpolated. The numerical error is about ±0.07 eV, mostly from the basis."], "on_the_method": {"caveats": ["An edge lies between the mesh's points, where the correction is interpolated. The numerical error is about ±0.07 eV, mostly from the basis."], "uncertainty_of_the_calculation": {"band gap": "0.07 eV"}}}, "run_times": {"this_calculation": ["G₀W₀@r²SCAN quasiparticle energies with their ground state, 5 runs (9 atoms): from 11 s (1 k-point, 734 bands, 100 eV screening cutoff) to 27 s (1 k-point, 1,542 bands, 165 eV screening cutoff) on 4 vCPUs (Intel Xeon), summing to 96 s.", "G₀W₀@r²SCAN quasiparticle energies with their ground state (9 atoms, 1 k-point, 2,984 bands, 260 eV screening cutoff): 2.3 min on 16 vCPUs (Intel Xeon).", "r²SCAN+rVV10 single point with band energies (9 atoms, 3×3×3 k-mesh, bands at 1 k-point): 5 s on 4 vCPUs (Intel Xeon).", "r²SCAN single point, 2 runs (9 atoms): 5 s (5×5×5 k-mesh) and 7 s (3×3×3 k-mesh) on 4 vCPUs (Intel Xeon).", "r²SCAN single point with band energies, 2 runs (9 atoms, 3×3×3 k-mesh): 6 s (bands at 22 k-points) and 10 s (bands at 13 k-points) on 4 vCPUs (Intel Xeon).", "r²SCAN+SOC single point with band energies (9 atoms, 3×3×3 k-mesh, with a search for the band edges over many further k-points): 5 s on 16 vCPUs (AMD EPYC).", "Together these used 47 vCPU-minutes."]}}